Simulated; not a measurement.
{"material": "amorphous Al₅₄Si₄₆ oxynitride with 49% N", "nominal_atomic_percent": {"Al": 22.6, "N": 28.49, "O": 29.66, "Si": 19.25}, "how_its_cells_were_made": "The learned potential PET-MAD-S 1.6 cooled 6 melts of about 98 atoms (starting temperature 3800 to 4300 K) at 84 to 94 K/ps, with its pressure corrected to DFT's, to 45% of their starting temperature, and then to 300 K in a few ps. VASP, in r²SCAN+rVV10 without spin, then relaxed each glass's atoms and volume at 0 K. Springs kept the hot anions from pairing. So fast a quench leaves more disorder than a real glass has, and the composition may really crystallise or unmix.", "cell": "Number 4 of 6. One cell's values scatter about the glass's.", "atoms_in_the_cell": {"Al": 22, "N": 28, "O": 29, "Si": 19}, "structure": {"method": "A learned potential's quench, last relaxed in r²SCAN+rVV10 by our DFT code.", "cubic_cell_side_angstrom": 10.334, "positions_angstrom": {"Al": [[0.2, 9.06, 5.64], [10.29, 6.35, 4.92], [2.33, 7.18, 2.42], [1.98, 4.02, 5.91], [9.65, 4.07, 3.74], [6.01, 0.32, 9.42], [3.44, 9.56, 5.91], [7.35, 5.44, 4.97], [3.38, 1.94, 7.3], [2.03, 2.58, 2.19], [7.52, 1.85, 6.95], [9.73, 1.12, 3.68], [3.79, 4.87, 3.57], [1.68, 1.02, 9.54], [8.4, 7.11, 7.36], [7.25, 2.02, 0.61], [9.11, 0.41, 9.24], [5.62, 3.73, 9.28], [7.41, 9.49, 6.89], [0.72, 5.36, 9.37], [2.16, 10.13, 3.39], [2.02, 7.25, 7.43]], "N": [[5.7, 5.53, 5.84], [7.52, 0.39, 8.26], [7.86, 3.92, 4.1], [8.21, 8.62, 2.16], [4.57, 8.18, 5.21], [9.13, 2.68, 6.79], [0.04, 2.64, 2.74], [8.72, 5.79, 6.17], [5.88, 9.83, 3.36], [3.34, 1.0, 8.8], [1.7, 2.46, 6.78], [4.07, 0.94, 5.88], [8.96, 1.8, 0.13], [10.09, 5.74, 3.18], [4.26, 6.73, 7.92], [4.92, 9.21, 9.2], [4.35, 3.78, 7.8], [5.63, 2.19, 3.92], [2.83, 1.47, 3.34], [1.38, 2.19, 0.53], [8.0, 0.83, 3.22], [2.46, 4.87, 9.54], [2.0, 9.52, 10.05], [8.03, 6.12, 1.29], [3.71, 3.65, 5.09], [0.49, 7.64, 1.47], [6.53, 7.85, 7.29], [0.35, 4.45, 5.29]], "O": [[9.0, 8.72, 6.69], [2.77, 8.92, 7.49], [3.2, 6.53, 1.1], [6.75, 0.25, 0.8], [0.83, 7.42, 6.18], [5.45, 4.78, 3.16], [10.31, 4.67, 8.05], [10.17, 0.63, 5.46], [6.01, 2.08, 9.65], [7.09, 0.48, 5.74], [8.66, 6.7, 9.03], [0.26, 0.81, 8.24], [2.73, 6.21, 3.81], [7.14, 4.59, 9.27], [6.22, 6.98, 9.96], [10.3, 4.92, 0.56], [9.68, 9.24, 9.91], [10.02, 8.16, 4.16], [4.8, 4.54, 0.21], [3.25, 8.76, 2.85], [7.44, 6.88, 4.01], [1.05, 7.19, 9.05], [1.9, 9.53, 5.03], [5.61, 7.51, 2.4], [2.39, 5.48, 6.96], [6.9, 3.23, 1.68], [6.32, 2.99, 6.53], [2.94, 4.11, 2.05], [0.37, 10.1, 2.76]], "Si": [[9.74, 6.02, 1.62], [3.43, 5.16, 8.22], [3.31, 9.67, 8.96], [5.11, 4.0, 6.24], [6.58, 0.83, 4.2], [7.23, 9.98, 2.26], [5.22, 7.05, 6.33], [9.6, 4.35, 6.66], [5.48, 7.69, 8.75], [3.35, 5.0, 0.64], [7.54, 5.99, 9.97], [0.22, 1.72, 6.8], [10.17, 2.46, 1.01], [6.5, 3.54, 3.19], [4.0, 1.96, 4.51], [7.24, 7.16, 2.46], [0.72, 8.44, 10.15], [4.86, 8.48, 3.5], [9.86, 8.63, 2.6]]}}, "density": {"method": "The volume that VASP's r²SCAN+rVV10 gave after the learned potential's quench.", "known_error": "It was 4% from the measured density (root mean square) in 45 oxide glasses and dense films.", "g_per_cm3": 2.98}, "thermal_conductivity": {"method": "Calculated by the harmonic theory of Allen and Feldman, in r²SCAN+rVV10 without spin, by our plane-wave PAW DFT code. That relaxed the cell's atoms again at its volume, to 0.003 eV/Å, and found its force constants by perturbation theory, at 500 eV and Γ. They were interpolated to 4×4×4 wavevectors, with the long-ranged forces of the Born charges. A mode's diffusivity sums its couplings to the others by the heat flux, and we gave that sum's delta function a Gaussian's standard deviation of 1.7 meV, which is four spacings of the lower half of the modes. The modes have Bose–Einstein statistics, and the structure is frozen at every temperature. Anharmonicity, the long free paths of sound waves, any electrons' heat and a film's interfaces are left out.", "known_error": "It usually reads low, and it failed its check on films. For about 55 bulk oxide glasses at room temperature, it gave a median 0.8 of the measured value, and 0.65 to 1.1 for eight in ten. About a quarter of those were measured as diffusivities, which we multiplied by our own heat capacities. For 19 oxide and nitride films the median was 0.8 too, but that range was 0.5 to 1.6, and it predicted the changes between one laboratory's films no better than assuming none. In–Zn and In–Ga–Zn oxides read 0.45 to 0.75, and no oxide of Hf or Zr could be checked. Other temperatures are nearly unchecked, and the cold values can be much lower still, as Si₃N₄'s was at 100 K.", "cautions": ["Some of these results are doubtful; see the notes after them."], "at_300_k_w_per_m_k": 1.34, "along_x_y_and_z_at_300_k_w_per_m_k": [1.31, 1.42, 1.28], "by_temperature_w_per_m_k": {"100 K": 0.512, "150 K": 0.816, "200 K": 1.04, "250 K": 1.21, "300 K": 1.34, "400 K": 1.5, "500 K": 1.6, "600 K": 1.66}, "notes_on_the_results": {"cautions": ["In this cell, halving or doubling the Gaussian changes the value at 100 K by 12%."]}}, "dielectric_response": {"method": "Perturbation theory in r²SCAN+rVV10 by our DFT code, on a shifted 2×2×2 mesh, with the ions' part from the harmonic modes at Γ. One soft mode can dominate that part in a cell.", "known_error": "These weren't themselves checked against measurements. In 356 oxide cells both constants were a median 2% above those of a method in VASP, whose static constant erred by about 25% against measured oxides. That one was 1.6 to 1.8 times too high for five of nine films with much La or Zr, and only 0.4 to 0.6 of the four highest measured constants, those of Nb₂O₅, SrTa₂O₆, LaLuO₃ and a bismuth borate.", "electronic_dielectric_constant": 3.37, "static_dielectric_constant": 8.38, "mean_born_charges_e": {"Al": 2.77, "N": -2.29, "O": -1.95, "Si": 3.13}}, "run_times": ["r²SCAN+rVV10 relaxation, perturbation theory with a field and Allen–Feldman sums in our DFT code (98 atoms): 314 s on 16 vCPUs (AMD EPYC)."]}